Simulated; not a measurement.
{"formula": "AgPb2Br5", "space_group": "C2/c", "property": "Seebeck coefficient against doping and temperature", "of": {"carriers": "holes"}, "method": {"name": "Boltzmann equation at a constant relaxation time, on HSE06's bands with spin–orbit coupling, as our own script fitted them to its levels and r²SCAN's", "program": "The DFT code and BoltzTraP2 26.3.1", "known_error": "In our only tests with gaps over 1 eV in r²SCAN, on three oxides and TiCoSb, whose gaps reach 2.2 eV, it fell short of all 14 measured coefficients, typically by a third. Our checks add no k-points between the lines that a note describes, so a value can occasionally be off by several times what they show, above all where many bands cross near an edge, as in a supercell."}, "notes": ["Each mass is that of one parabolic band with as many holes and the same conductivity or Seebeck coefficient.", "While one sign of carrier conducts, the coefficient depends on how the relaxation time changes with energy, and not on its length. The second set of values has scattering in proportion to the density of states, which in doped crystals missed measurements by more, nearly always falling short, and sometimes had the wrong sign.", "The highest power factor is sought among the dopings of 10¹⁷ to 10²¹ per cm³ that give the coefficient the carriers' own sign, and leave the Fermi level within 0.5 eV of the gap.", "Doping only moves the Fermi level in the static crystal's bands, which is crude at 10²¹ per cm³. Phonon drag and polarons are left out, and whether the crystal can be so doped or so heated isn't calculated.", "The remaining notes are on the crystal's structure and ground state.", "r²SCAN+rVV10 puts Cu's and Ag's filled d levels too high, so such a compound's gap is typically 1 to 2 eV too narrow, and can close.", "With spin–orbit coupling a gap in r²SCAN+rVV10 is usually too narrow, so it needn't be nearer the real one than the gap without."], "caution": "Some of these results are doubtful; see the notes after them.", "structure": {"cell": {"a": 16.569, "b": 7.035, "c": 7.978, "beta": 96.23}, "sites": [["Ag", "4c", 0.25, 0.25, 0], ["Pb", "8f", 0.1041, 0.231, 0.566], ["Br", "4e", 0, 0.0761, 0.25], ["Br", "8f", 0.0873, 0.3811, 0.9235], ["Br", "8f", 0.2212, 0.0876, 0.3176]], "relaxed_in": "r²SCAN+rVV10", "starting_structure": "a measured one from the Crystallography Open Database"}, "values": {"net_doping_per_cm3": [1e+18, 1e+19, 1e+20, 1e+21], "seebeck_coefficient_microvolt_per_K": {"300 K": [550, 352, 157, 29], "600 K": [613, 415, 218, 57], "900 K": [653, 455, 258, 83]}, "seebeck_coefficient_with_scattering_by_density_of_states_microvolt_per_K": {"300 K": [537, 340, 149, -25], "600 K": [595, 397, 198, -3], "900 K": [623, 425, 225, 23]}, "seebeck_coefficient_by_axis_microvolt_per_K": {"best conducting": {"300 K": [550, 352, 158, 24], "600 K": [613, 414, 217, 51], "900 K": [651, 452, 255, 76]}, "second": {"300 K": [550, 352, 157, 24], "600 K": [612, 413, 216, 48], "900 K": [649, 450, 253, 71]}, "third": {"300 K": [null, null, null, null], "600 K": [null, null, null, null], "900 K": [null, null, null, null]}}, "conductivity_over_relaxation_time_1e18_per_ohm_m_s": {"300 K": [0.029, 0.29, 2.8, 21], "600 K": [0.027, 0.27, 2.6, 19], "900 K": [0.024, 0.24, 2.3, 17]}, "conductivity_over_relaxation_time_by_axis_1e18_per_ohm_m_s": {"best conducting": {"300 K": [0.047, 0.46, 4.6, 34], "600 K": [0.043, 0.43, 4.2, 30], "900 K": [0.038, 0.38, 3.7, 27]}, "second": {"300 K": [0.039, 0.39, 3.9, 28], "600 K": [0.037, 0.36, 3.6, 25], "900 K": [0.032, 0.32, 3.1, 22]}, "third": {"300 K": [null, null, null, 1.6], "600 K": [null, null, null, null], "900 K": [null, null, null, null]}}, "fermi_level_below_the_valence_band_top_eV": {"300 K": [-0.11, -0.05, 0.03, 0.26], "600 K": [-0.26, -0.14, -0.01, 0.24], "900 K": [-0.43, -0.25, -0.06, 0.21]}, "conductivity_mass_in_electron_masses": {"300 K": [0.98, 0.98, 1.0, 1.3], "600 K": [1.1, 1.1, 1.1, 1.5], "900 K": [1.2, 1.2, 1.2, 1.7]}, "seebeck_mass_in_electron_masses": {"300 K": [1.5, 1.5, 1.4, 0.98], "600 K": [1.3, 1.3, 1.2, 0.96], "900 K": [1.1, 1.1, 1.1, 0.96]}, "highest_power_factor_over_relaxation_time_1e10_W_per_m_K2_s": {"300 K": 7.0, "600 K": 13, "900 K": 18}, "doping_at_that_power_factor_per_cm3": {"300 K": 9e+19, "600 K": 2e+20, "900 K": 3e+20}, "seebeck_coefficient_at_that_power_factor_microvolt_per_K": {"300 K": 167, "600 K": 170, "900 K": 175}, "gap_of_these_bands_eV": 2.41}, "ground_state": {"method": "r²SCAN+rVV10", "program": "dft", "energy_above_hull_meV_per_atom": 0, "magnetic_order": "none"}, "notes_on_the_results": {"notes": ["The bands are r²SCAN's, corrected by a fit to HSE06's own levels at 34 k-points. Near the edges the fit misses a point that is left out of it by about 2 meV, on average.", "The bands have a gap of 2.41 eV, against a gap of 1.73 eV in r²SCAN with spin–orbit coupling.", "Within 0.3 eV of their top, the valence bands have maxima at the zone-boundary point k = (1, 0, 0) (one valley) and at the zone-boundary point k = (0.5, 0.5, −0.5) (2 valleys, 0.27 eV lower). Here k is in the reciprocal axes of the conventional cell. Valleys with a barrier of under 15 meV between them count as one. Where two bands cross, the interpolation can make the crossing look like a valley.", "The sums count the calculated bands' states within 1.2 eV of the band edges, with BoltzTraP2's limit on the Fermi function's argument (fd._FD_XMAX) set to 60. For the second set, our script finds the mean squared velocity at each energy in bins of 0.005 meV, on up to eight randomly shifted k-meshes.", "BoltzTraP2 interpolated the bands from 687 k-points that symmetry leaves distinct, and misses further points near the edges by about 1 meV. The crystal's lattice planes lie up to 8.2 Å apart, so each k-point near a band edge was put on a line of 16 across the zone, at right angles to those planes. As a check, the sums were repeated with lines of half as many, and with a Fourier series that is smoother from one line to the next, each time with other random shifts. That changes the given tables of Seebeck coefficients and conductivities by 4% or less, with a coefficient's size taken as at least 86 μV/K and at most 500. Any that it changes by over 5%, or doesn't give, is null, as is an axis's coefficient wherever its conductivity is. So is any mass or power factor that rests on one, or itself changes by over 10%, or whose best doping isn't settled. The values along an axis are null wherever it conducts under 2% as well as the best, since the fit's errors of a few meV can exceed the bands' own dispersion along it.", "The values without an axis are for grains of all orientations side by side. In so low a symmetry the axes are the conductivity's principal ones, which are found anew at each doping and temperature. It can conduct under 5% as well along the third as it does at best, so the coefficient there is of little use."]}, "run_times": {"this_property": ["r²SCAN single point (16 atoms, 30 k-points): 13 s on 4 vCPUs (AMD EPYC).", "r²SCAN single point (16 atoms, 100 k-points): 11 s on 16 vCPUs (AMD EPYC).", "r²SCAN single point with band energies, 2 runs (16 atoms, 30 k-points): 6 s (bands at 29 k-points) and 12 s (bands at 64 k-points) on 16 vCPUs (AMD EPYC).", "r²SCAN single point with band energies (16 atoms, 30 k-points, bands at 15 k-points): 24 s on 4 vCPUs (AMD EPYC).", "r²SCAN+SOC single point with band energies, 5 runs (16 atoms, 30 k-points): from 12 s (bands at 4 k-points) to 71 s (bands at 67 k-points) on 16 vCPUs, summing to 3.2 min.", "Gaussian-process model of a hybrid's correction to the bands, 3 runs: 1 s each on 4 vCPUs (AMD EPYC), summing to 3 s.", "HSE06+SOC single point with band energies, 3 runs (16 atoms, 9 k-points, light settings): from 2.4 min (bands at 9 k-points) to 2.5 min (bands at 12 k-points) on 32 vCPUs (Intel Xeon), summing to 7.2 min.", "r²SCAN+SOC single point with band energies, 7 runs (16 atoms, 30 k-points): from 55 s to 9.4 min (both of those: bands at 79 k-points) on 16 vCPUs (Intel Xeon), summing to 25 min.", "BoltzTraP2, band interpolation and Boltzmann transport, 3 runs (16 atoms, 10 bands): from 9 s to 14 s (both of those: 687 irreducible k-points) on 4 vCPUs (AMD EPYC), summing to 35 s.", "BoltzTraP2, band interpolation and search for valleys (16 atoms, 10 bands, 139 irreducible k-points): 2 s on 4 vCPUs (AMD EPYC).", "Together these used 12 vCPU-hours."]}}